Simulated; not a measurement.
{"formula": "Ba2SrRuO6", "space_group": "I4/m", "property": "band gap", "method": {"name": "HSE06, without phonons or spin–orbit coupling", "program": "dft", "known_error": "In our one test on a magnet of a 4d or 5d metal HSE06's gap was about 2 eV wider than the measured one, and in 44 magnetic insulators of 3d metals it missed by 0.7 eV on average."}, "notes": ["Coordinates of k are in the reciprocal axes of the conventional cell.", "The remaining notes are on the crystal's structure and ground state.", "Without a U, r²SCAN can turn an insulating oxide or halide with moments into a metal.", "r²SCAN can give a metal moments that are too large, or that the real one lacks, and can choose the wrong order."], "caution": "Some of these results are doubtful; see the notes after them.", "values": {"band_gap_eV": 0.6, "gap_type": "direct", "valence_top_at": "zone-boundary point k = (0, 0, 1)", "conduction_bottom_at": "zone-boundary point k = (0, 0, 1)", "least_direct_gap_eV": 0.6}, "structure": {"cell": {"a": 5.974, "c": 8.695}, "sites": [["Ba", "4d", 0, 0.5, 0.25], ["Sr", "2a", 0, 0, 0], ["Ru", "2b", 0, 0, 0.5], ["O", "4e", 0, 0, 0.276], ["O", "8h", 0.2306, 0.3295, 0]], "relaxed_in": "r²SCAN", "starting_structure": "a guess, made by putting other elements into another crystal's structure, and relaxing or resizing it with learned potentials"}, "ground_state": {"method": "r²SCAN", "program": "dft", "energy_above_hull_meV_per_atom": 2, "band_gap_eV": 0.0, "magnetic_order": "ferromagnetic", "kind_of_order_is_decided_in_this_method": false}, "notes_on_the_results": {"notes": ["Both edges belong to the majority spin.", "HSE06 can hold up moments and open a false gap in a compound of a 4d or 5d metal that is really a metal, as many ruthenates and molybdates are.", "The structure was relaxed as a metal's, since r²SCAN leaves it no gap.", "The remaining notes are on the crystal's structure and ground state.", "The crystal's relaxation began in space group R-3 with 10 atoms in the primitive cell, and didn't keep that symmetry, though it ended within 0.03 Å of some that it had lacked.", "The magnetic order is undecided, since the lowest states are too close to rank with confidence.", "The ground state leaves out spin–orbit coupling, which is strong on Ru, and can change or remove the moments, and with them the order and any gap."]}, "run_times": {"this_property": ["HSE06 single point with band energies, 2 runs (10 atoms, 5×5×5 k-mesh, spin-polarised): 55 s (bands at 7 k-points) and 66 s (bands at 14 k-points) on 16 vCPUs (AMD EPYC).", "PBEsol+U single point, 6 runs (10 atoms, 3×3×3 k-mesh, spin-polarised): 9 to 10 s each on 4 vCPUs (AMD EPYC), summing to 59 s.", "PBEsol+U search for the lowest filling of the orbitals (10 atoms, 3×3×3 k-mesh, spin-polarised, light settings): 51 s on 4 vCPUs (AMD EPYC).", "HSE06 single point with band energies (10 atoms, 5×5×5 k-mesh, bands at 14 k-points, spin-polarised): 9.1 min on 16 vCPUs (AMD EPYC).", "Together these used 3.1 vCPU-hours."]}}